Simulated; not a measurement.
{"material": "amorphous SiO₂/largely crystalline HfO₂ with an oxide layer of Nd", "family": "dipole layers between amorphous silica and largely crystalline hafnia", "design": {"dopant": "Nd", "codopant": null, "share": 50}, "added_cations_1e14_per_cm2": {"Nd": 7.26}, "method": "Learned potentials made this structure. NEP89 quenched the two films, and PET-MAD relaxed them, and then, with every mass set to 25 u, melted the middle of the stack at 5000 K, held it at 3200 K for 4.5 ps, cooled it to 1400 K in 9 ps and then to 100 K, and relaxed it. r²SCAN in our DFT code at 500 eV (PAW, Γ point, dipole correction) then relaxed it for up to 12 steps, towards 0.12 eV/Å. Atoms tagged 0 stayed where the potentials put them, and those tagged 2 moved as one body. The undoped stacks' and crystalline oxides' values were calculated beforehand in our DFT code, with the same PAW files. A threshold shift is the vacuum step of a blank, which is the same stack with a layer of HfO₂, less this stack's. The learned potential is poor for open 4f shells, so it melted La in place of Nd, and only the DFT relaxation tells the two apart. There Nd is trivalent, with its 4f electrons held in the core, so their levels are left out of the gap.", "check_against_measurements": "This method missed its check: for six elements, differences between mean shifts were 0.32 V off, where 0.25 was allowed and predicting no change gives 0.44. That supports a large change's direction, and not its size. The other quantities are unchecked. No measured shift was compared for Nd.", "limits": "There is no silicon channel, gate metal or fixed charge, and the layer was put at the interface by hand. The potentials have no explicit long-range electrostatics. PET-MAD's energies favour large dipoles more than r²SCAN's do, so it probably exaggerates differences between layers. The slab's free faces can set its gap. The melt's height is fixed by an assumed volume for each oxide, which the added thickness mostly repeats.", "note": "This is one small glass. Its step scatters from glass to glass by 0.6 to 1.2 V, depending on the layer, so only the mean of many is a prediction. A state's shares are as our DFT code divides it among the atoms, and another division would give other shares.", "caution": "Some of these results are doubtful; see the notes after them.", "zero_of_the_shifts": "The blank only adds HfO₂ to HfO₂, which should shift nothing, yet its vacuum step lies 0.26 ± 0.05 V from that of the stack with no layer, for an unknown cause. So the zero of these shifts is unsure by about that much, and those from the blank were mostly more negative than the measured ones.", "threshold_shift_of_all_cells_V": {"mean": -0.508, "standard_error": 0.069, "cells": 127, "mean_from_the_stack_with_no_layer": -0.242}, "r2SCAN": {"vacuum_step_hafnia_less_silica_eV": -1.458, "slab_gap_eV": 4.209, "highest_filled_state_shares": {"O": 0.95, "Si": 0.02, "Hf": 0.0, "Nd": 0.03}, "lowest_empty_state_shares": {"O": 0.41, "Si": 0.0, "Hf": 0.55, "Nd": 0.04}, "threshold_shift_V": 0.288, "largest_force_left_eV_per_angstrom": 0.09, "dopants": {"Nd": {"effective_coordination_number": 5.44, "oxygen_bond_angstrom": 2.366, "share_of_its_oxygens_on_Si": 0.53, "share_of_its_oxygens_on_Hf": 0.5}}, "Si_O_Si_bridges": 40, "oxygens_on_one_Si": 16, "O_O_bonds": 0}, "structure_from_the_learned_potentials": {"cell_angstrom": [10.5, 10.5, 29.0], "elements": "O O O O O Si Si O O O O O O O Si O O Si O O O Si Si Si Si O O Si O O O Si O Si O O O O O O O Si O O O Si O Si O O Si Si O O Si O Si O O Si Si O O O Si O Si O O Si O Si Hf Hf Hf Hf Hf O O O O Hf O O Hf O Hf Hf Hf O O O O Hf O Hf O O O O O O O O O O O O O O O Hf Hf O Hf O Hf O O O Hf O Hf O O O O Hf O Hf O Hf Hf Hf O O O O O O O O O Hf O O Nd O Nd Nd Nd O Nd O O O O Nd O O Nd O Nd O", "tags": "11101111001111100001111010001011000001101101100001000001001011000110000121212121212221212211122211122221221121121221221211112211111121221221221111111111111111111111", "positions_angstrom": [[4.31, 5.558, 11.004], [2.317, 7.202, 10.204], [2.125, 4.622, 10.01], [6.349, 4.383, 5.706], [6.83, 8.98, 9.205], [2.661, 5.82, 11.0], [3.022, 2.001, 13.989], [6.59, 6.248, 11.959], [3.03, 7.819, 6.058], [0.044, 4.913, 8.436], [0.137, 0.302, 9.823], [7.952, 4.183, 16.408], [7.925, 0.568, 10.029], [9.46, 2.807, 14.832], [3.8, 9.141, 11.885], [4.617, 9.996, 6.226], [5.6, 1.878, 5.712], [1.66, 4.864, 8.492], [2.139, 3.711, 7.46], [1.608, 1.464, 14.642], [7.539, 9.229, 11.923], [8.847, 5.638, 16.524], [2.445, 8.62, 9.39], [7.954, 4.515, 5.97], [5.543, 6.658, 10.819], [3.749, 8.804, 8.407], [10.024, 2.492, 7.392], [2.183, 3.877, 5.839], [6.598, 2.821, 9.852], [4.959, 3.397, 7.785], [3.269, 8.775, 13.384], [8.012, 3.571, 14.855], [3.728, 3.622, 5.409], [8.817, 10.15, 6.106], [9.662, 0.844, 5.374], [1.021, 2.878, 5.244], [1.15, 9.013, 8.405], [5.379, 2.374, 12.21], [6.206, 6.566, 9.332], [2.187, 6.271, 7.897], [6.681, 2.678, 14.653], [4.206, 1.556, 11.511], [5.723, 0.973, 8.185], [9.254, 8.68, 9.913], [2.652, 9.561, 10.746], [6.803, 7.678, 8.257], [1.872, 5.429, 5.431], [10.202, 9.527, 8.888], [5.679, 7.827, 7.088], [4.706, 0.021, 11.83], [5.149, 3.364, 6.158], [10.038, 2.383, 5.764], [9.385, 9.998, 7.607], [8.171, 4.303, 7.585], [5.798, 0.552, 6.602], [4.092, 1.984, 9.954], [9.48, 3.697, 8.334], [8.848, 3.365, 5.224], [8.318, 2.07, 12.013], [4.233, 8.568, 6.893], [7.865, 9.465, 10.361], [9.161, 3.042, 9.778], [7.244, 10.468, 6.223], [8.555, 5.945, 5.453], [9.135, 7.288, 6.173], [2.767, 1.781, 12.305], [5.338, 2.332, 8.949], [8.223, 7.359, 7.532], [0.26, 7.228, 6.35], [1.817, 6.752, 6.386], [8.934, 8.699, 5.371], [7.959, 2.138, 10.441], [1.098, 1.593, 23.34], [5.06, 4.936, 19.676], [3.692, 3.344, 22.255], [10.412, 8.778, 19.595], [8.94, 6.843, 22.232], [3.851, 3.252, 20.081], [2.576, 5.092, 21.96], [6.383, 3.301, 20.049], [7.821, 5.094, 21.947], [5.215, 1.681, 19.618], [5.063, 3.348, 23.729], [7.505, 10.338, 23.765], [6.357, 1.592, 23.351], [1.16, 10.432, 19.885], [3.693, 6.845, 22.252], [0.019, 1.598, 19.64], [8.938, 10.343, 22.231], [2.249, 3.341, 23.776], [1.574, 5.52, 18.602], [6.597, 9.838, 17.983], [2.516, 7.067, 15.918], [6.357, 5.093, 23.349], [10.307, 3.343, 23.707], [1.102, 5.091, 23.342], [3.997, 0.009, 19.966], [9.361, 2.009, 17.875], [1.134, 3.323, 19.78], [5.102, 1.6, 21.77], [5.103, 8.594, 21.768], [7.506, 6.844, 23.763], [2.248, 6.844, 23.769], [4.011, 6.682, 19.925], [7.822, 8.593, 21.944], [10.349, 1.597, 21.75], [3.942, 4.844, 17.946], [9.125, 3.404, 20.074], [10.35, 8.597, 21.752], [7.815, 6.861, 16.36], [6.72, 5.338, 18.686], [6.359, 8.591, 23.347], [7.758, 3.536, 18.545], [7.505, 3.344, 23.765], [1.101, 8.594, 23.34], [4.802, 7.553, 17.251], [3.69, 10.346, 22.252], [5.061, 10.346, 23.723], [1.475, 3.613, 16.537], [2.247, 10.344, 23.773], [2.668, 10.383, 18.453], [10.059, 5.832, 15.506], [8.401, 0.118, 17.446], [9.161, 8.787, 18.044], [10.308, 6.844, 23.706], [5.062, 6.845, 23.728], [1.781, 8.396, 18.595], [4.349, 7.991, 15.306], [9.565, 6.913, 20.099], [3.048, 6.851, 18.054], [1.44, 1.508, 17.997], [10.477, 5.094, 19.669], [8.939, 3.344, 22.232], [2.5, 3.417, 18.274], [2.574, 1.596, 21.957], [10.35, 5.092, 21.754], [9.149, 10.479, 20.009], [2.577, 8.597, 21.959], [5.1, 5.098, 21.769], [3.316, 3.563, 14.233], [10.306, 10.349, 23.705], [7.821, 1.593, 21.954], [10.367, 0.052, 16.352], [0.262, 2.005, 16.163], [6.732, 1.834, 18.09], [3.941, 1.759, 18.005], [1.659, 5.235, 14.728], [5.899, 9.103, 14.71], [6.946, 7.701, 18.412], [5.47, 4.435, 13.243], [6.833, 0.635, 13.319], [3.288, 9.788, 16.586], [7.394, 7.346, 13.885], [5.209, 6.457, 14.468], [2.082, 5.733, 12.476], [4.805, 8.053, 11.229], [7.711, 0.344, 15.663], [5.398, 0.687, 16.308], [9.301, 5.171, 18.049], [4.243, 1.066, 14.384], [1.217, 9.378, 14.897], [0.041, 9.914, 13.182], [0.273, 1.071, 11.817], [7.785, 4.887, 13.945]]}, "structure_after_r2SCAN": {"cell_angstrom": [10.5, 10.5, 29.0], "elements": "O O O O O Si Si O O O O O O O Si O O Si O O O Si Si Si Si O O Si O O O Si O Si O O O O O O O Si O O O Si O Si O O Si Si O O Si O Si O O Si Si O O O Si O Si O O Si O Si Hf Hf Hf Hf Hf O O O O Hf O O Hf O Hf Hf Hf O O O O Hf O Hf O O O O O O O O O O O O O O O Hf Hf O Hf O Hf O O O Hf O Hf O O O O Hf O Hf O Hf Hf Hf O O O O O O O O O Hf O O Nd O Nd Nd Nd O Nd O O O O Nd O O Nd O Nd O", "tags": "11101111001111100001111010001011000001101101100001000001001011000110000121212121212221212211122211122221221121121221221211112211111121221221221111111111111111111111", "positions_angstrom": [[4.307, 5.677, 11.041], [2.326, 7.292, 10.199], [2.158, 4.676, 10.003], [6.349, 4.383, 5.706], [6.82, 8.954, 9.237], [2.656, 5.903, 10.97], [3.241, 2.339, 13.906], [6.651, 6.389, 11.792], [3.03, 7.819, 6.058], [0.044, 4.913, 8.436], [0.118, 0.285, 9.847], [8.222, 4.735, 16.15], [7.925, 0.583, 9.881], [9.645, 3.187, 14.648], [3.904, 9.356, 11.763], [4.617, 9.996, 6.226], [5.6, 1.878, 5.712], [1.66, 4.864, 8.492], [2.139, 3.711, 7.46], [1.853, 1.839, 14.618], [7.623, 9.393, 11.901], [9.177, 6.154, 16.156], [2.449, 8.69, 9.38], [7.954, 4.515, 5.97], [5.518, 6.765, 10.738], [3.749, 8.804, 8.407], [10.024, 2.492, 7.392], [2.183, 3.877, 5.839], [6.704, 2.829, 9.784], [4.959, 3.397, 7.785], [3.413, 9.093, 13.291], [8.211, 3.951, 14.661], [3.728, 3.622, 5.409], [8.817, 10.15, 6.106], [9.662, 0.844, 5.374], [1.021, 2.878, 5.244], [1.15, 9.013, 8.405], [5.52, 2.598, 12.131], [6.129, 6.554, 9.25], [2.187, 6.271, 7.897], [6.857, 3.061, 14.554], [4.335, 1.763, 11.473], [5.723, 0.973, 8.185], [9.243, 8.662, 9.881], [2.709, 9.701, 10.676], [6.803, 7.678, 8.257], [1.872, 5.429, 5.431], [10.202, 9.527, 8.888], [5.679, 7.827, 7.088], [4.834, 0.215, 11.718], [5.149, 3.364, 6.158], [10.038, 2.383, 5.764], [9.385, 9.998, 7.607], [8.171, 4.303, 7.585], [5.798, 0.552, 6.602], [4.144, 2.125, 9.921], [9.48, 3.697, 8.334], [8.848, 3.365, 5.224], [8.476, 1.987, 11.933], [4.233, 8.568, 6.893], [7.897, 9.517, 10.316], [9.248, 3.045, 9.78], [7.244, 10.468, 6.223], [8.555, 5.945, 5.453], [9.135, 7.288, 6.173], [2.9, 2.005, 12.265], [5.407, 2.359, 8.927], [8.223, 7.359, 7.532], [0.26, 7.228, 6.35], [1.817, 6.752, 6.386], [8.934, 8.699, 5.371], [8.051, 2.111, 10.377], [1.393, 2.376, 23.077], [5.33, 5.698, 19.405], [3.987, 4.126, 21.992], [10.619, 9.508, 19.335], [9.236, 7.626, 21.968], [4.135, 4.014, 19.827], [2.871, 5.875, 21.696], [6.647, 4.052, 19.766], [8.116, 5.877, 21.684], [5.519, 2.398, 19.374], [5.358, 4.13, 23.465], [7.8, 11.12, 23.502], [6.652, 2.374, 23.088], [1.384, 11.146, 19.707], [3.988, 7.628, 21.989], [0.302, 2.346, 19.402], [9.234, 11.126, 21.968], [2.545, 4.124, 23.513], [1.844, 6.237, 18.323], [6.742, 10.533, 17.964], [2.687, 7.731, 15.753], [6.653, 5.876, 23.085], [10.602, 4.126, 23.444], [1.397, 5.873, 23.078], [4.246, 0.782, 19.785], [9.619, 2.749, 17.668], [1.404, 4.081, 19.538], [5.398, 2.382, 21.506], [5.398, 9.376, 21.505], [7.801, 7.626, 23.499], [2.543, 7.626, 23.505], [4.264, 7.437, 19.677], [8.117, 9.375, 21.681], [10.645, 2.379, 21.487], [4.205, 5.579, 17.688], [9.4, 4.184, 19.82], [10.645, 9.38, 21.489], [8.17, 7.389, 15.896], [7.009, 6.091, 18.439], [6.654, 9.373, 23.083], [8.036, 4.259, 18.294], [7.801, 4.127, 23.501], [1.397, 9.377, 23.076], [5.067, 8.132, 16.946], [3.986, 11.129, 21.988], [5.357, 11.129, 23.46], [1.725, 4.214, 16.316], [2.542, 11.127, 23.509], [2.902, 11.094, 18.32], [10.383, 6.236, 15.137], [8.567, 0.822, 17.37], [9.292, 9.434, 17.844], [10.604, 7.627, 23.443], [5.357, 7.628, 23.465], [1.953, 9.102, 18.38], [4.592, 8.409, 14.981], [9.848, 7.645, 19.846], [3.288, 7.601, 17.836], [1.734, 2.222, 17.833], [10.739, 5.842, 19.388], [9.234, 4.127, 21.969], [2.78, 4.138, 18.05], [2.869, 2.378, 21.694], [10.645, 5.874, 21.491], [9.384, 11.262, 19.709], [2.872, 9.38, 21.695], [5.395, 5.881, 21.506], [3.544, 3.911, 14.087], [10.601, 11.132, 23.442], [8.116, 2.375, 21.69], [10.598, 0.665, 16.387], [0.506, 2.586, 16.008], [7.036, 2.513, 17.859], [4.246, 2.476, 17.775], [2.042, 5.778, 14.623], [6.203, 9.42, 14.473], [7.234, 8.308, 17.805], [5.663, 4.672, 13.137], [6.897, 0.888, 13.288], [3.546, 10.404, 16.543], [7.522, 7.609, 13.541], [5.288, 6.776, 14.235], [2.018, 5.856, 12.406], [4.848, 8.193, 11.156], [7.84, 0.821, 15.579], [5.599, 1.234, 16.257], [9.581, 5.872, 17.731], [4.474, 1.391, 14.28], [1.46, 9.878, 15.048], [0.304, 10.147, 13.239], [0.416, 1.196, 11.78], [7.954, 5.199, 13.675]]}, "notes_on_the_results": {"known_limit": "Where our DFT code holds a lanthanide's 4f shell in the core, it uses pslibrary's PAW files with an added f projector. That projector was set by agreement with VASP, so a repeat in VASP isn't wholly independent. "}, "run_times": ["melt and quench of 2 cells with the learned potential PET-MAD, 64 runs (164 atoms): 2,869 to 5,592 s each on 4 vCPUs (AMD EPYC, Intel Xeon).", "r²SCAN relaxation in our DFT code, 127 runs (164 atoms): 146 to 1,504 s each on 16 vCPUs (AMD EPYC, Intel Xeon).", "HSE06 single point in our DFT code, 4 runs (164 atoms): 504 to 680 s each on 16 vCPUs (AMD EPYC, Intel Xeon)."]}